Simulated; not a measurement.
{"material": "amorphous Ge₁₂Sb₁₁Te₇₇", "family": "selector and phase-change alloys", "design": {"base": "Te", "second": "Ge", "second_percent": 12, "third": "Sb", "third_percent": 11, "fourth": null, "fourth_percent": 0}, "nominal_atomic_percent": {"Ge": 12.0, "Sb": 11.0, "Te": 77.0}, "method": "One cell of this glass, which learned potentials quenched from the melt and DFT then relaxed. One cell's values scatter about the glass's. The melts were cooled under a load, which was chosen to bring six trial glasses near their measured densities. So fast a quench leaves more disorder than a real glass has, and the composition may really crystallise or unmix. VASP then calculated the cells in r²SCAN+rVV10 at one k-point, without spin. A cell counts as relaxed if no force is over 0.15 eV/Å. A learned potential proposes how the ions follow a strain or a field, and directions in which it slides are pinned. That can leave one cell's modulus a fifth too high. The moduli are Voigt's averages, an upper bound. Neighbours are counted within 0.4 Å of the sum of their covalent radii but not across four-membered rings, and their means are over the atoms. The mean bond length averages each kind of bond's median. The formation energy is from the elements' crystals and molecules, whose runs had their own cutoff and k-meshes, with no correction. The electrons' responses are plain r²SCAN's. The spectrum is of independent electrons on a finer mesh, with the empty bands raised by HSE06's shift. Tauc's line is fitted where α is 100,000 to 400,000 per cm. The index is at 1550 nm, from that spectrum alone. The index leaves out the defects' absorption, below the Tauc gap or under 0.25 eV in r²SCAN. A nearly gapless cell's index can be a fifth from the others'.", "check_against_measurements": {"summary": "Against measurements on chalcogenide films and glasses, this method's mean error, and its root-mean-square error in a change, were: density 3% low and 4% (32 cases, and 1 with no value); Young's modulus 14% low and 20% (32 cases); index 7% high and 11% (18 cases); dielectric constant κ 4% high and 24% (8 cases, and 2 with no value); Tauc gap 22% low and 29% (27 cases). Over amorphous materials of all sorts, they were 1% high and 2% for 50 bond lengths, and 1% high and 13% for 53 coordination numbers. Between like materials the Tauc gap did no better than predicting no change. There were too few cases to judge dielectric constant κ. No formation energy or thermal conductivity was compared.", "properties": {"density": {"bar": "met", "least_change_taken_as_resolved": "10%"}, "Young's modulus": {"bar": "missed, with an error in a change of 20%, against a bar of 13% and 44% for predicting no change", "least_change_taken_as_resolved": "22%"}, "refractive index": {"bar": "missed, with an error in a change of 11%, against a bar of 3.5% and 22% for predicting no change", "least_change_taken_as_resolved": "13%"}, "mean bond length": {"bar": "missed, with an error in a change of 2.7% among films, against a bar of 2% and 22% for predicting no change", "least_change_taken_as_resolved": "4%"}, "mean coordination number": {"bar": "missed, with an error in a change of 13% (15% among films), against a bar of 10% and 69% for predicting no change", "least_change_taken_as_resolved": "17%"}}, "failed": {"Tauc gap, between like materials": "an error in a change of 29%, against a bar of 9% and 24% for predicting no change"}}, "atoms_in_the_cell": {"Ge": 12, "Sb": 12, "Te": 79}, "density_g_per_cm3": 5.677, "youngs_modulus_gpa": 20.559, "mean_coordination": 2.544, "mean_bond_length_angstrom": 2.805, "formation_energy_ev_per_atom": 0.065, "bulk_modulus_gpa": 17.648, "shear_modulus_gpa": 7.872, "failures": [], "structure_from_the_learned_potential": {"cubic_cell_side_angstrom": 15.194, "positions_angstrom": {"Ge": [[15.146, 1.328, 5.161], [9.861, 4.578, 2.97], [8.737, 10.112, 12.925], [13.856, 8.469, 9.612], [10.024, 6.741, 14.693], [7.712, 3.85, 3.989], [1.219, 13.035, 1.606], [13.373, 2.791, 2.151], [9.0, 14.722, 8.034], [11.413, 0.022, 3.139], [6.238, 0.63, 5.607], [12.995, 0.879, 9.07]], "Sb": [[6.416, 5.537, 8.319], [2.736, 14.66, 13.614], [4.847, 4.944, 12.061], [2.411, 0.25, 4.935], [13.084, 8.6, 13.969], [2.579, 8.06, 10.98], [7.195, 1.922, 11.066], [8.591, 12.829, 4.602], [5.771, 12.274, 7.491], [3.245, 7.415, 0.431], [1.971, 9.81, 4.392], [11.078, 11.963, 1.303]], "Te": [[4.03, 8.9, 13.361], [7.866, 10.287, 1.614], [11.841, 14.503, 0.429], [13.588, 9.642, 3.752], [7.552, 12.3, 13.901], [6.122, 5.944, 4.157], [13.446, 0.006, 6.654], [1.434, 2.561, 8.185], [4.102, 3.907, 3.366], [1.793, 11.808, 13.591], [7.852, 4.453, 12.227], [4.82, 9.652, 4.181], [11.942, 10.951, 7.114], [10.192, 6.977, 3.936], [1.697, 7.0, 3.991], [11.403, 2.462, 11.891], [0.475, 3.976, 2.55], [15.178, 3.927, 5.303], [11.121, 8.149, 1.366], [8.957, 0.454, 5.347], [10.923, 2.513, 9.169], [5.725, 10.943, 10.485], [1.077, 13.049, 4.319], [2.556, 1.309, 2.153], [14.967, 2.081, 10.382], [4.933, 10.589, 1.384], [2.413, 11.794, 10.358], [11.696, 9.938, 9.686], [0.057, 0.166, 14.205], [2.469, 15.066, 8.056], [5.445, 7.251, 10.477], [0.402, 3.006, 14.408], [1.13, 14.397, 10.604], [14.402, 7.224, 2.693], [0.35, 9.022, 7.669], [12.727, 6.756, 6.683], [8.318, 9.896, 4.292], [1.653, 5.572, 11.931], [11.267, 10.784, 13.387], [13.896, 11.138, 1.262], [1.415, 5.954, 8.46], [6.742, 6.928, 1.508], [8.391, 9.967, 10.352], [3.959, 3.132, 6.132], [11.625, 6.588, 12.623], [6.185, 1.249, 13.662], [12.72, 13.865, 10.494], [0.838, 6.423, 14.553], [2.751, 11.989, 7.553], [3.668, 2.421, 13.827], [11.559, 12.589, 4.142], [4.842, 3.107, 9.913], [6.309, 15.117, 8.398], [14.97, 9.246, 11.814], [7.737, 7.74, 13.81], [4.952, 5.026, 0.319], [14.286, 12.399, 13.651], [14.591, 11.647, 7.441], [8.98, 0.973, 1.433], [6.552, 2.01, 2.536], [3.847, 14.167, 1.151], [9.996, 13.755, 10.864], [3.648, 5.977, 6.827], [10.178, 5.488, 6.64], [9.621, 4.233, 0.375], [5.514, 13.296, 4.774], [6.209, 13.399, 11.682], [11.735, 3.206, 4.119], [13.277, 5.947, 9.261], [9.66, 0.505, 12.862], [1.957, 10.352, 1.603], [12.797, 3.463, 14.915], [8.75, 12.025, 7.486], [5.041, 9.236, 7.199], [8.106, 13.443, 1.722], [7.54, 7.927, 7.089], [7.878, 3.353, 6.531], [14.184, 0.367, 2.819], [8.953, 5.406, 9.814]]}}, "structure_relaxed_by_dft": {"cubic_cell_side_angstrom": 15.37, "positions_angstrom": {"Ge": [[0.014, 1.454, 5.354], [10.042, 4.926, 3.114], [8.851, 9.991, 13.042], [13.932, 8.364, 9.507], [10.234, 6.836, 14.942], [8.008, 4.034, 4.221], [1.014, 13.315, 1.473], [13.695, 3.149, 2.331], [9.093, 15.021, 8.22], [11.659, 0.328, 2.905], [6.458, 0.799, 5.637], [13.042, 0.685, 9.168]], "Sb": [[6.319, 5.599, 8.618], [2.742, 14.865, 13.715], [4.864, 5.052, 12.523], [2.434, 0.171, 5.053], [13.182, 8.741, 14.004], [2.505, 7.991, 11.179], [7.187, 1.982, 11.191], [8.848, 13.212, 4.431], [6.069, 12.496, 7.336], [3.24, 7.745, 0.603], [2.064, 10.2, 4.154], [11.318, 12.408, 1.047]], "Te": [[4.076, 8.939, 13.46], [8.146, 9.931, 1.731], [12.123, 14.98, 0.234], [14.013, 10.048, 3.515], [7.376, 11.901, 14.115], [6.328, 6.058, 4.578], [13.5, 0.106, 6.659], [1.272, 2.499, 8.366], [4.195, 3.819, 3.993], [1.646, 11.993, 13.388], [7.991, 4.437, 12.411], [4.95, 9.815, 4.277], [12.281, 10.443, 6.577], [10.404, 7.363, 4.037], [1.887, 7.376, 3.695], [11.496, 1.884, 12.286], [0.608, 4.351, 2.802], [0.152, 4.087, 5.544], [11.434, 8.318, 1.329], [9.195, 0.68, 5.481], [11.161, 2.496, 9.626], [5.849, 10.934, 10.464], [0.777, 13.339, 4.18], [2.642, 1.48, 2.439], [15.059, 1.645, 10.626], [5.409, 10.724, 1.619], [2.529, 11.78, 10.392], [11.709, 9.695, 9.201], [0.013, 0.174, 14.21], [2.377, 15.07, 8.181], [5.436, 7.293, 10.747], [0.514, 2.94, 14.832], [1.209, 14.339, 10.727], [14.636, 7.484, 2.649], [0.37, 8.876, 7.678], [12.559, 5.504, 7.005], [8.781, 10.387, 4.378], [1.735, 5.577, 12.479], [11.381, 10.888, 13.269], [14.031, 11.336, 0.867], [1.434, 5.976, 8.795], [6.656, 6.765, 1.828], [8.4, 9.776, 10.473], [3.88, 2.745, 6.495], [11.654, 6.68, 12.748], [6.244, 1.254, 13.777], [12.469, 13.627, 10.061], [0.792, 6.66, 14.937], [3.04, 12.292, 7.573], [3.728, 2.373, 13.837], [11.816, 13.107, 3.852], [4.789, 3.328, 10.242], [6.327, 15.088, 8.499], [15.011, 9.21, 11.73], [7.862, 7.751, 14.223], [4.666, 5.209, 0.661], [14.302, 12.666, 13.46], [14.707, 11.483, 7.29], [8.957, 1.054, 1.334], [6.689, 2.203, 2.804], [3.648, 14.476, 1.179], [9.753, 13.544, 10.711], [3.476, 6.275, 7.001], [9.908, 6.593, 6.835], [9.961, 4.386, 0.564], [5.816, 13.638, 4.68], [6.469, 13.247, 11.826], [11.891, 3.47, 4.215], [13.326, 5.822, 9.632], [9.469, 0.076, 12.857], [2.174, 10.804, 1.406], [13.169, 3.641, 15.192], [9.141, 12.398, 7.477], [4.402, 8.95, 7.34], [8.172, 13.814, 1.613], [7.173, 8.262, 7.375], [8.825, 3.277, 6.596], [14.448, 0.65, 2.918], [8.89, 5.549, 10.017]]}}, "run_times": ["melt and quench on a learned NEP in LAMMPS, and an anneal on PET-MAD-S 1.6, 6 runs (97 to 103 atoms): 749 to 1,166 s each on 4 vCPUs (AMD EPYC).", "r²SCAN+rVV10 relaxation in VASP, 6 runs (97 to 103 atoms): 1,113 to 3,934 s each on 16 vCPUs (AMD EPYC, Intel Xeon).", "a step, with no result, 4 runs: 94 to 7,049 s each on 16 vCPUs (AMD EPYC, Intel Xeon).", "r²SCAN+rVV10 elastic constants in VASP, 6 runs (97 to 103 atoms): 988 to 2,369 s each on 16 vCPUs (AMD EPYC, Intel Xeon).", "HSE06 levels in VASP, 4 runs (97 to 103 atoms): 182 to 395 s each on 16 vCPUs (AMD EPYC, Intel Xeon).", "r²SCAN optical spectrum in VASP, 4 runs (97 to 103 atoms): 410 to 1,068 s each on 16 vCPUs (AMD EPYC, Intel Xeon)."]}